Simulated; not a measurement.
{"formula": "NiTeF6", "space_group": "R-3", "property": "effective masses", "method": {"name": "r²SCAN+U without spin–orbit coupling or phonons, as the bare bands' conductivity masses, averaged over each edge's carriers at 300 K", "program": "The DFT code and BoltzTraP2 26.3.1"}, "notes": ["A carrier's mass is the harmonic mean over directions.", "The distance to the next band is the least at one k-point, among the states within 0.1 eV of the edge.", "The masses are averaged over magnetic domains.", "Spin–orbit coupling on its heavy atoms can change the masses markedly.", "The moments are held in their order, which a real crystal may have lost at 300 K. Another order, even of nearly the same energy, can halve or double a heavy mass.", "These masses can depend strongly on the U, and with the same U two codes differed by a quarter in one of our tests. Real carriers in such a crystal may hop as small polarons, which are left out.", "The remaining notes are on the crystal's structure and ground state.", "In our tests on five chlorides and bromides, the gap in r²SCAN with a U was up to 1.5 eV too narrow. We have tested no fluoride, whose gap may be several eV too narrow.", "r²SCAN+U can choose the wrong magnetic order, or give one to a crystal that really has none."], "caution": "Some of these results are doubtful; see the notes after them.", "structure": {"cell": {"a": 5.211, "c": 14.27}, "sites": [["Ni", "3a", 0, 0, 0], ["Te", "3b", 0, 0, 0.5], ["F", "18f", 0.0086, 0.3691, 0.7487]], "relaxed_in": "r²SCAN+U (U = 2.4 eV on Ni)", "starting_structure": "a calculated one from the Alexandria database"}, "values": {"electron_mass_mₑ": 4.9, "electron_masses_by_direction_mₑ": {"in the ab plane": 5.2, "along c": 4.4}, "electron_density_of_states_mass_mₑ": 8.5, "effective_density_of_conduction_states_at_300_K_per_cm3": 6.2e+20, "distance_to_the_next_conduction_band_of_its_spin_eV": 0.05, "hole_mass_mₑ": 3.7, "hole_masses_by_direction_mₑ": {"in the ab plane": 5.5, "along c": 2.3}, "hole_density_of_states_mass_mₑ": 4.9, "effective_density_of_valence_states_at_300_K_per_cm3": 2.7e+20, "distance_to_the_next_valence_band_of_its_spin_eV": 0.15}, "ground_state": {"method": "r²SCAN+U", "program": "dft", "energy_above_hull_meV_per_atom": 108, "magnetic_order": "antiferromagnetic"}, "notes_on_the_results": {"notes": ["The magnetic cell is twice as large as the crystal's primitive cell. That folds the bands, so the next band can be the same one, brought from another wavevector."], "on_the_method": {"known_error": "We have no test on magnets or on bands as narrow as its electrons' and holes', whose masses depend strongly on the functional and the U, and whose real carriers often hop as small polarons."}}, "run_times": {"this_property": ["r²SCAN+U single point with band energies, 6 runs (16 atoms, 256 k-points, spin-polarised): from 22 s (bands at 1 k-point) to 51 s (bands at 320 k-points) on 16 vCPUs (AMD EPYC), summing to 3.8 min.", "BoltzTraP2, band interpolation and Boltzmann transport (16 atoms, 10 bands, 529 irreducible k-points): 10 s on 4 vCPUs (AMD EPYC).", "Together these used 62 vCPU-minutes."]}}